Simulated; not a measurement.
{"formula": "BaLa2Te3", "space_group": "Immm", "property": "optical response and colour of a metal", "method": {"name": "r²SCAN+rVV10", "program": "dft", "known_error": "In our tests on 21 metals, its reflectance near 633 nm missed the measured one by 4 percentage points in the median, but by 19 to 28 in copper, TiN and AuAl₂, and in an earlier test by 38 in VN."}, "notes": ["The spectrum is that of independent particles, without local fields or spin–orbit coupling. The free electrons' damping isn't calculated, but taken as 0.1 eV. The transitions between bands are smeared by 0.1 eV, and their lifetimes, which would smooth peaks and dips, are left out.", "A reflectance is a flat surface's at normal incidence, and the colour is that of its mirror reflection in daylight. They and ε are means over polarisations. The film is free-standing and has that mean ε, and the sunlight is AM1.5G. The sphere is far smaller than the wavelength, and a value for a range is a mean over photon energy. The dip is the lowest clear local minimum from 390 to 750 nm, and its place is only rough.", "r²SCAN+rVV10 misplaces the f levels of La, so the transitions from or to them are unreliable.", "The lowest plasmon is taken as the first energy at which ε₁ rises through zero with an ε₂ under 2, or under 5 if that zero is sharp. The strongest peak of energy loss can lie far higher. Over 8 eV ε₁ often grazes zero, so the plasmon can be many eV wide, and another zero could have counted. Its energy hasn't been tested against measurement."], "caution": "The crystal's structure or ground state is in some doubt; see the notes after the results.", "structure": {"cell": {"a": 4.649, "b": 6.634, "c": 14.093}, "sites": [["Ba", "2a", 0, 0, 0], ["La", "4i", 0, 0, 0.3381], ["Te", "2d", 0.5, 0, 0.5], ["Te", "4j", 0.5, 0, 0.1768]], "relaxed_in": "r²SCAN+rVV10", "starting_structure": "a calculated one from the Alexandria database"}, "values": {"unscreened_plasma_energy_of_free_electrons_eV": 3.84, "least_unscreened_plasma_energy_over_polarisations_eV": 3.42, "polarisation_of_plasmon_and_onset": "along a", "lowest_plasmon_eV": 11.33, "interband_onset_eV": null, "reflectance_percent": {"450 nm": 18, "550 nm": 9, "633 nm": 15, "650 nm": 18}, "permittivity_at_633_nm": {"ε1": 1.0, "ε2": 2.5}, "dip_in_reflectance": {"wavelength_nm": 560, "reflectance_percent": 9}, "interband_ε2": {"0.5 eV": 20, "0.75 eV": 3.8, "1 eV": 1.6, "1.25 eV": 2.1, "1.5 eV": 3.5, "2 eV": 2.1, "3 eV": 2.0, "5 eV": 8.0}, "colour_CIELAB": {"L*": 39, "a*": 16, "b*": -16, "C*": 22}, "sunlight_absorbed_by_an_opaque_piece_percent": 63, "daylight_through_a_10_nm_film_percent": 84, "width_of_hyperbolic_range_eV": 0.0, "absorption_of_a_small_sphere_in_water_um2_per_um3": {"400 to 700 nm": 9.7, "700 to 1350 nm": 25}, "mean_interband_ε2_from_800_to_2500_nm": 4.3}, "ground_state": {"method": "r²SCAN+rVV10", "program": "dft", "energy_above_hull_meV_per_atom": 43, "magnetic_order": "none"}, "notes_on_the_results": {"notes": ["The free electrons' plasma energy is 3.84 eV (4.1 along a, 4.0 along b and 3.4 along c). The plasmon is given for light polarised along a, where the crystal conducts best. That polarisation's ε₁ first rises through zero at 1.45 eV, but with an ε₂ of 3.5 that is too damped to count as a plasmon. With such a loss a zero counts only if its width is under a fifth of its energy, and this one's width is 0.71 eV. The lowest zero that is sharp, or has little loss, is the plasmon at 11.33 eV.", "Up to 8 eV, the mean ε₂ of the transitions between bands has local peaks of 3.8 at 1.6 eV and 8.7 at 4.5 eV. For light polarised along a, the ε₂ of the transitions between bands is already over 1 at 0.3 eV, the lowest energy that is looked at, so no onset is given. But it falls under 1 higher up. Counting only energies below 5 eV, it stays there longest from 2.32 eV, and that stretch ends at 2.77 eV. A clear window, in which it stays under 1 just above the plasmon, is looked for only where the plasmon lies under 5 eV.", "At 633 nm, depending on the polarisation, it reflects 18% along a, 10% along b and 18% along c, a contrast of 8 points.", "Between 0.5 and 5 eV, a small sphere of it in water absorbs with its most prominent peak at 1.22 eV, where its cross-section for each volume is 45 μm² per μm³ and ε is −3.9 + 2.4i for the polarisation that absorbs most. The sphere's plasmon needs ε₁ near −3.5 and a small ε₂.", "From 6.40 eV to 6.88 eV, ε₁ is negative for one polarisation and positive for another, and that is the widest of several such stretches. But to count as hyperbolic it has to be larger in size than ε₂ in both, and no such range is 0.05 eV wide. Within that stretch it comes nearest at 6.60 eV, where ε is −0.97 + 7.7i along a, 0.80 + 6.6i along b and −0.19 + 8.2i along c.", "The remaining notes are on the crystal's structure and ground state.", "Another structure of this formula, one from OQMD in space group P-3m1, lies 29 meV per atom below the crystal."]}, "run_times": {"this_property": ["r²SCAN+rVV10 single point with independent-particle optics (6 atoms, 320 k-points, 160-point k-mesh for the optics, 129 bands, k·p interpolation between the k-points): 3.0 min on 4 vCPUs (Intel Xeon)."]}}